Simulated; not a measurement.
{"formula": "La6BiAs3P2", "space_group": "C2/m", "property": "electric field gradients and quadrupole couplings", "method": {"name": "r²SCAN+rVV10", "program": "dft", "known_error": "In our tests on 74 crystals, 83 quadrupole couplings of various elements lay typically 10% from the measured ones, and within 25% four times in five, though small ones can be far off."}, "notes": ["The gradients are for atoms at rest. Vzz is the tensor's principal value of largest size. A coupling is the size of eQVzz/h, for the isotope's tabulated quadrupole moment Q (Stone, IAEA, INDC(NDS)-0833, 2021, and for Bi arXiv:2503.19488). A site's number counts its element's sites in the structure's order. The gradients are calculated with harder PAW data than usual, which can change the gradients at elements other than Bi by about a tenth.", "Spin–orbit coupling is left out, which can move the gradients at and beside Bi. In our tests it moved some heavy elements' by next to nothing, and Bi's in Bi₂Se₃ by over half."], "caution": "Some of these results are doubtful; see the notes after them.", "structure": {"cell": {"a": 19.126, "b": 4.384, "c": 8.804, "beta": 103.16}, "sites": [["La", "4i", 0.1689, 0, 0.5803], ["La", "4i", 0.1726, 0, 0.0913], ["La", "4i", 0.4976, 0, 0.7347], ["Bi", "2a", 0, 0, 0], ["As", "2c", 0, 0, 0.5], ["As", "4i", 0.3347, 0, 0.1688], ["P", "4i", 0.3318, 0, 0.6639]], "relaxed_in": "r²SCAN+rVV10", "starting_structure": "a calculated one from the Alexandria database"}, "values": {"sites": {"La1": {"Vzz_1e21_V_per_m2": 0.17, "asymmetry": 0.61, "isotope": "139La", "quadrupole_coupling_size_MHz": 0.866, "highest_NQR_line_MHz": 0.178}, "La2": {"Vzz_1e21_V_per_m2": -1.84, "asymmetry": 0.23, "isotope": "139La", "quadrupole_coupling_size_MHz": 9.14, "highest_NQR_line_MHz": 1.95}, "La3": {"Vzz_1e21_V_per_m2": 1.42, "asymmetry": 0.38, "isotope": "139La", "quadrupole_coupling_size_MHz": 7.09, "highest_NQR_line_MHz": 1.5}, "Bi": {"Vzz_1e21_V_per_m2": 3.15, "asymmetry": 0.76, "Vzz_axis": "along b", "isotope": "209Bi", "quadrupole_coupling_size_MHz": 32.1, "highest_NQR_line_MHz": 5.09}, "As1": {"Vzz_1e21_V_per_m2": 2.24, "asymmetry": 0.32, "isotope": "75As", "quadrupole_coupling_size_MHz": 16.9, "highest_NQR_line_MHz": 8.58}, "As2": {"Vzz_1e21_V_per_m2": -1.37, "asymmetry": 0.14, "isotope": "75As", "quadrupole_coupling_size_MHz": 10.3, "highest_NQR_line_MHz": 5.18}, "P": {"Vzz_1e21_V_per_m2": -0.21, "asymmetry": 0.04}}}, "ground_state": {"method": "r²SCAN+rVV10", "program": "dft", "energy_above_hull_meV_per_atom": 34, "magnetic_order": "none"}, "notes_on_the_results": {"notes": ["At Bi, a coarser mesh of k-points changes the gradient by 13%.", "By Löwdin's projections, Bi's p orbital along the axis of Vzz holds 1.26 electrons, and the two across it 1.27 each on average. These counts move charge from anions to cations, so they compare only between sites with like neighbours, and to about 0.03 electron. In our tests an imbalance of under 0.2 electron followed the gradient poorly.", "At La1, La2, La3, As1, As2 and P, a coarser mesh of k-points may change the gradient by up to a quarter, or by 0.04 × 10²¹ V/m² where it is small.", "The remaining notes are on the crystal's structure and ground state.", "Spin–orbit coupling takes the ground state's density of states at the Fermi level from 0.05 to 0.08 per eV per atom."]}, "run_times": {"this_property": ["r²SCAN+rVV10 single point with electric field gradients, 2 runs (12 atoms, 800 eV cutoff): 58 s (288 k-points) and 97 s (648 k-points) on 16 vCPUs (AMD EPYC).", "r²SCAN+rVV10 single point (12 atoms, 288 k-points): 27 s on 16 vCPUs (AMD EPYC).", "Together these used 49 vCPU-minutes."]}}